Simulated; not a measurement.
{"formula": "K6Si2OS6", "space_group": "P2_1/c", "property": "surface energy and band edges", "of": {"face": "(1 1 -1)", "termination": "K, with 2 K at 0.16 Å beneath it as cut"}, "method": {"name": "r²SCAN+rVV10 on a slab", "program": "dft"}, "notes": ["The cut breaks 17.0 K–S (3.11 to 3.75 Å) and 1.5 K–O (3.50 Å) bonds per nm², besides 1.5 K–O (3.74 Å) contacts, for the two new faces together.", "The slab is bare and stoichiometric. A learned potential (PET-OMat) chose its cut and starting positions, from which r²SCAN+rVV10 relaxed it, with its middle held.", "The remaining notes are on the crystal's structure and ground state.", "The gap in r²SCAN+rVV10 is typically 20 to 30% too narrow, by our tests."], "caution": "Some of these results are doubtful; see the notes after them.", "structure": {"cell": {"a": 8.623, "b": 11.625, "c": 8.285, "beta": 111.44}, "sites": [["K", "4e", 0.0494, 0.2195, 0.6916], ["K", "4e", 0.2692, 0.5629, 0.2821], ["K", "4e", 0.4954, 0.1707, 0.4892], ["Si", "4e", 0.1851, 0.5106, 0.6508], ["O", "2a", 0, 0, 0], ["S", "4e", 0.1623, 0.0237, 0.3925], ["S", "4e", 0.259, 0.682, 0.6312], ["S", "4e", 0.3313, 0.1161, 0.0885]], "relaxed_in": "r²SCAN+rVV10", "starting_structure": "a calculated one from the Materials Project", "slab": {"atoms": 90, "thickness_A": 18.0, "surface_cell": {"a": 9.53, "b": 14.27, "gamma": 108.2}}}, "values": {"surface_energy_J_per_m2": null, "ionisation_energy_eV": null, "electron_affinity_eV": null}, "ground_state": {"method": "r²SCAN+rVV10", "program": "dft", "energy_above_hull_meV_per_atom": 0, "magnetic_order": "none"}, "notes_on_the_results": {"notes": ["More than 3.5 Å below the face, neighbouring atoms move 0.5 Å against each other as the slab relaxes, so it may no longer be a piece of this crystal. So its figures are unreliable, and none is given as a value."], "on_the_method": {"known_error": "None applies, since it gives no value."}}, "run_times": {"this_property": ["The learned potential PET-OMat, first guess at the structure, which DFT may not use (30 atoms): 13 s on 4 vCPUs (AMD EPYC).", "The learned potential PET-OMat, screening and relaxations of candidate slabs, 3 runs (at most 128 atoms): from 3.4 min (1 face) to 16 min (14 faces) on 16 vCPUs, summing to 24 min.", "r²SCAN+rVV10 relaxation in a fixed cell, 10 runs (4 k-points, cell with vacuum): from 17 s (30 atoms, 6 steps) to 1.8 min (90 atoms, 9 steps) on 16 vCPUs (AMD EPYC), summing to 10 min.", "r²SCAN+rVV10 single point, 14 runs: from 9 s (30 atoms, 18 k-points) to 54 s (90 atoms, 6 k-points, cell with vacuum) on 16 vCPUs (AMD EPYC), summing to 6.9 min.", "r²SCAN+rVV10 single point (30 atoms, 4 k-points, cell with vacuum): 33 s on 4 vCPUs (AMD EPYC).", "r²SCAN+rVV10 single point with band energies, 6 runs: from 7 s (30 atoms, 12 k-points, bands at 1 k-point) to 2.2 min (90 atoms, 6 k-points, bands at 14 k-points, cell with vacuum) on 16 vCPUs (AMD EPYC), summing to 8.2 min.", "r²SCAN+rVV10 single point with band energies (30 atoms, 8 k-points, bands at 1 k-point): 25 s on 4 vCPUs (AMD EPYC).", "HSE06 single point (30 atoms, 8 k-points): 20 s on 32 vCPUs (AMD EPYC).", "HSE06 single point, 2 runs (cell with vacuum): 35 s (30 atoms, 4 k-points) and 92 s (60 atoms, 2 k-points) on 16 vCPUs (AMD EPYC).", "Together these used 14 vCPU-hours.", "These runs were for 5 cuts of its faces together."]}}